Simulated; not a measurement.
{"formula": "Li2MnO2F", "space_group": "P-1", "property": "Bader charges", "method": {"name": "r²SCAN+U (U = 1.7 eV on Mn), with Bader's analysis of the density", "program": "our DFT code", "known_error": "In our tests on over 100 crystals, our DFT code's and VASP's mean charges of an element differed by 0.01 e in the median, and by about 0.3 e at most, in perchlorates, where our DFT code's match a calculation with all the electrons."}, "notes": ["A Bader charge is not an oxidation state: in a salt it's usually smaller, and in an alloy it also counts how the atoms share the space.", "Our own script averages the atoms' charges, and gives any maximum of the density on a bond between two like atoms of a non-metal or metalloid to those atoms.", "The remaining notes are on the crystal's structure and ground state.", "The crystal's structure is within 0.1 Å of space group C2/m.", "In our tests on oxides, the gap in r²SCAN with a U missed measured ones by 0.5 eV on average, and was about as often too wide as too narrow.", "r²SCAN+U can choose the wrong magnetic order, or give one to a crystal that really has none."], "values": {"mean_charges_e": {"Li": 0.91, "Mn": 1.77, "O": -1.34, "F": -0.92}, "mean_basin_volumes_Å3": {"Li": 2.9, "Mn": 7.7, "O": 12.8, "F": 14.2}}, "structure": {"cell": {"a": 2.817, "b": 3.003, "c": 14.272, "alpha": 85.93, "beta": 89.85, "gamma": 62.27}, "sites": [["Li", "1a", 0, 0, 0], ["Li", "1b", 0, 0, 0.5], ["Li", "2i", 0.3401, 0.3167, 0.1595], ["Mn", "2i", 0.3274, 0.3454, 0.6701], ["O", "2i", 0.0292, 0.9413, 0.2506], ["O", "2i", 0.3163, 0.3674, 0.4091], ["F", "2i", 0.3267, 0.3477, 0.9203]], "relaxed_in": "r²SCAN+U (U = 1.7 eV on Mn)", "starting_structure": "a calculated one from the Materials Project"}, "ground_state": {"method": "r²SCAN+U", "program": "our DFT code", "energy_above_hull_meV_per_atom": 20, "magnetic_order": "antiferromagnetic"}, "run_times": {"this_property": ["Our DFT code, r²SCAN+U single point with Bader charges (24 atoms, 240 k-points, spin-polarised): 73 s on 16 vCPUs (Intel Xeon)."]}}